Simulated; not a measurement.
{"formula": "PrNiO3", "space_group": "Pnma", "property": "magnetic moments under pressure", "method": {"name": "r²SCAN+U (U = 2.4 eV on Ni), from cells of slightly less and more volume with the shape and atoms relaxed, at 0 K", "program": "our DFT code", "known_error": "In our tests of r²SCAN on three strongly magnetic metals, the net moment's fall with pressure was within 12% of the measured one in two of them, but three times too small in YFe₂, and in 29 crystals whose d ln m/d ln V was 1 or more, another meta-GGA found no magnetic order in half, and typically differed by a factor of two in the rest; none of those tests used our PAW files with 4f in the core."}, "notes": ["The remaining notes are on the crystal's structure and ground state.", "Pr is calculated as trivalent, with its 4f electrons held in the core, so their moment and levels are left out. Its PAW file is pslibrary's, regenerated with an added f projector that was set by agreement with VASP.", "r²SCAN+U can choose the wrong magnetic order, or give one to a crystal that really has none."], "caution": "Some of these results are doubtful; see the notes after them.", "values": {"log_moment_slope_with_log_volume": 1.37, "hydrostatic_bulk_modulus_GPa": 161}, "structure": {"cell": {"a": 5.386, "b": 7.661, "c": 5.454}, "sites": [["Pr", "4c", 0.0267, 0.25, 0.494], ["Ni", "4a", 0, 0, 0], ["O", "4c", 0.4946, 0.25, 0.5675], ["O", "8d", 0.2261, 0.537, 0.727]], "relaxed_in": "r²SCAN+U (U = 2.4 eV on Ni)", "starting_structure": "a measured one from the Crystallography Open Database"}, "ground_state": {"method": "r²SCAN+U", "program": "our DFT code", "energy_above_hull_meV_per_atom": 0, "magnetic_order_without_4f_moments": "ferromagnetic"}, "notes_on_the_results": {"notes": ["With 2% less and more volume (steps of 0.02 in ln V), and the shape and atoms relaxed, in the same magnetic order, the pressure changes by +3.38 and −3.05 GPa, which is a bulk modulus of 161 GPa. Each 1% of volume changes a by 0.48%, b by 0.36% and c by 0.16%.", "The integral of the spin density's size, which is 0.31 μB per atom, changes by −2.67% when squeezed and by +2.80% when stretched, so d ln m/d ln V is 1.37. The net moment doesn't change.", "Its elastic constants didn't settle whether the structure is mechanically stable, and these results are for it with its symmetry kept.", "The remaining notes are on the crystal's structure and ground state.", "The crystal comes out as a metal with its U, which suits insulators: a U favours moments, and an order of charges or orbitals that would open a gap can be missed."]}, "run_times": {"this_property": ["Our DFT code, r²SCAN+U relaxation in a fixed cell, 8 runs (20 atoms, 392 k-points, spin-polarised): from 60 s (1 step) to 2.1 min (4 steps) on 16 vCPUs (Intel Xeon), summing to 12 min."]}}